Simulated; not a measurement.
{"formula": "RbKBiO3", "space_group": "C2/c", "property": "band gap", "method": {"name": "HSE06, without phonons or spin–orbit coupling, but for the values that name the coupling", "program": "dft", "known_error": "In our tests HSE06 closed several narrow gaps, of up to 0.3 eV, and an optical one of 0.75 eV. A zero can also be false where the real crystal has a lower symmetry."}, "notes": ["The calculation keeps the crystal's symmetry, so it could miss a gap that needs orbitals or charges to order, or atoms to pair."], "caution": "The crystal's structure or ground state is in some doubt; see the notes after the results.", "structure": {"cell": {"a": 6.401, "b": 12.849, "c": 6.219, "beta": 100.36}, "sites": [["Rb", "4e", 0, 0.2455, 0.25], ["K", "4e", 0, 0.5809, 0.25], ["Bi", "4e", 0, 0.9406, 0.25], ["O", "4e", 0, 0.7793, 0.25], ["O", "8f", 0.2029, 0.0363, 0.4932]], "relaxed_in": "r²SCAN", "starting_structure": "a calculated one from the Alexandria database"}, "values": {"band_gap_eV": 0.0, "band_gap_with_spin_orbit_eV": 0.0}, "ground_state": {"method": "r²SCAN", "program": "dft", "energy_above_hull_meV_per_atom": 94, "band_gap_eV": 0.0, "band_gap_with_spin_orbit_eV": 0.0, "magnetic_order": "none"}, "notes_on_the_results": {"notes": ["The valence and conduction bands overlap, by at least 0.10 eV.", "When HSE06 is made self-consistent with spin–orbit coupling, any gap is still under 0.05 eV.", "The remaining notes are on the crystal's structure and ground state.", "The ground state's bands, in r²SCAN, touch or overlap only slightly, and that functional can close a real gap."]}, "run_times": {"this_property": ["HSE06 single point with band energies (12 atoms, 80 k-points, bands at 11 k-points): 23 s on 16 vCPUs (Intel Xeon).", "HSE06+SOC single point with band energies (12 atoms, 80 k-points, bands at 2 k-points): 2.3 min on 32 vCPUs (Intel Xeon).", "Together these used 80 vCPU-minutes."]}}